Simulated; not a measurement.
{"formula": "Rh5Ge2As", "space_group": "Pbam", "property": "optical response and colour of a metal", "method": {"name": "r²SCAN", "program": "dft", "known_error": "In our tests on 21 metals, its reflectance near 633 nm missed the measured one by 4 percentage points in the median, but by 19 to 28 in copper, TiN and AuAl₂, and in an earlier test by 38 in VN."}, "notes": ["The spectrum is that of independent particles, without local fields or spin–orbit coupling. The free electrons' damping isn't calculated, but taken as 0.1 eV. The transitions between bands are smeared by 0.1 eV, and their lifetimes, which would smooth peaks and dips, are left out.", "A reflectance is a flat surface's at normal incidence, and the colour is that of its mirror reflection in daylight. They and ε are means over polarisations. The film is free-standing and has that mean ε, and the sunlight is AM1.5G. The sphere is far smaller than the wavelength, and a value for a range is a mean over photon energy.", "The lowest plasmon is taken as the first energy at which ε₁ rises through zero with an ε₂ under 2, or under 5 if that zero is sharp. The strongest peak of energy loss can lie far higher. Over 8 eV ε₁ often grazes zero, so the plasmon can be many eV wide, and another zero could have counted. Its energy hasn't been tested against measurement."], "values": {"unscreened_plasma_energy_of_free_electrons_eV": 2.27, "least_unscreened_plasma_energy_over_polarisations_eV": 2.1, "polarisation_of_plasmon_and_onset": "along b", "lowest_plasmon_eV": 21.72, "interband_onset_eV": null, "reflectance_percent": {"450 nm": 49, "550 nm": 52, "633 nm": 53, "650 nm": 53}, "permittivity_at_633_nm": {"ε1": 3.4, "ε2": 22}, "interband_ε2": {"0.5 eV": 67, "0.75 eV": 56, "1 eV": 34, "1.25 eV": 31, "1.5 eV": 28, "2 eV": 21, "3 eV": 13, "5 eV": 11}, "colour_CIELAB": {"L*": 78, "a*": -2, "b*": 3, "C*": 4}, "sunlight_absorbed_by_an_opaque_piece_percent": 44, "daylight_through_a_10_nm_film_percent": 21, "width_of_hyperbolic_range_eV": 0.0, "absorption_of_a_small_sphere_in_water_um2_per_um3": {"400 to 700 nm": 14, "700 to 1350 nm": 4.4}, "mean_interband_ε2_from_800_to_2500_nm": 42}, "structure": {"cell": {"a": 5.617, "b": 10.716, "c": 3.833}, "sites": [["Rh", "2a", 0, 0, 0], ["Rh", "4g", 0.1616, 0.2907, 0], ["Rh", "4h", 0.1592, 0.6086, 0.5], ["Ge", "4h", 0.0717, 0.8381, 0.5], ["As", "2c", 0, 0.5, 0]], "relaxed_in": "r²SCAN", "starting_structure": "a calculated one from the Alexandria database"}, "ground_state": {"method": "r²SCAN", "program": "dft", "energy_above_hull_meV_per_atom": 57, "magnetic_order": "none"}, "notes_on_the_results": {"notes": ["The free electrons' plasma energy is 2.27 eV (2.1 along a, 2.5 along b and 2.2 along c). The plasmon is given for light polarised along b, where the crystal conducts best. That polarisation's ε₁ first rises through zero at 0.28 eV, but with an ε₂ of 79 that is too damped to count as a plasmon. The lowest zero that is sharp, or has little loss, is the plasmon at 21.72 eV.", "Up to 8 eV, the mean ε₂ of the transitions between bands has a local peak of 68 at 0.6 eV. For light polarised along b, the ε₂ of the transitions between bands is already over 1 at 0.3 eV, the lowest energy that is looked at, so no onset is given. A clear window, in which it stays under 1 just above the plasmon, is looked for only where the plasmon lies under 5 eV.", "At 633 nm, by axis, ε is 7.7 + 19i along a, 3.5 + 21i along b and −0.93 + 24i along c. Depending on the polarisation, it reflects 48% along a, 52% along b and 57% along c, a contrast of 9 points.", "The absorption of a small sphere of it in water has no strong, clear peak between 0.5 and 5 eV, but rises to 42 μm² per μm³ by 5 eV. The sphere's plasmon needs ε₁ near −3.5 and a small ε₂.", "From 4.99 eV to 6.14 eV, ε₁ is negative for one polarisation and positive for another, and that is the widest of several such stretches. But to count as hyperbolic it has to be larger in size than ε₂ in both, and no such range is 0.05 eV wide. Within that stretch it comes nearest at 5.40 eV, where ε is 2.1 + 9.1i along a, 1.4 + 9.3i along b and −1.4 + 10i along c."]}, "run_times": {"this_property": ["r²SCAN single point with independent-particle optics (16 atoms, 270 k-points, 135-point k-mesh for the optics, 251 bands, k·p interpolation between the k-points): 3.7 min on 4 vCPUs (Intel Xeon)."]}}